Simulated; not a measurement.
{"formula": "La2MgBi5", "space_group": "Cmmm", "property": "Bader charges", "method": {"name": "r²SCAN+rVV10, with Bader's analysis of the density", "program": "our DFT code", "known_error": "In our tests on over 100 crystals, our DFT code's and VASP's mean charges of an element differed by 0.01 e in the median, and by about 0.3 e at most, in perchlorates, where our DFT code's match a calculation with all the electrons."}, "notes": ["Sites are numbered by element in the order of the structure's list, and are given only where an element's atoms differ by 0.05 e or more.", "A Bader charge is not an oxidation state: in a salt it's usually smaller, and in an alloy it also counts how the atoms share the space.", "Our own script averages the atoms' charges, and gives any maximum of the density on a bond between two like atoms of a non-metal or metalloid to those atoms.", "Electrons between the atoms, as in an electride, count as an atom's unless the density has a maximum there.", "The values leave out spin–orbit coupling."], "values": {"mean_charges_e": {"La": 1.42, "Mg": 1.36, "Bi": -0.84}, "charges_of_unlike_sites_e": {"Bi1": -0.54, "Bi2": -0.83, "Bi3": -1.01}, "mean_basin_volumes_Å3": {"La": 23.8, "Mg": 10.0, "Bi": 36.6}}, "structure": {"cell": {"a": 9.176, "b": 10.303, "c": 5.087}, "sites": [["La", "4i", 0, 0.2166, 0], ["Mg", "2c", 0.5, 0, 0.5], ["Bi", "2d", 0, 0, 0.5], ["Bi", "4f", 0.25, 0.25, 0.5], ["Bi", "4g", 0.2876, 0, 0]], "relaxed_in": "r²SCAN+rVV10", "starting_structure": "a calculated one from the Alexandria database"}, "ground_state": {"method": "r²SCAN+rVV10", "program": "our DFT code", "energy_above_hull_meV_per_atom": 74, "magnetic_order": "none"}, "run_times": {"this_property": ["Our DFT code, r²SCAN+rVV10 single point with Bader charges (8 atoms, 360 k-points): 30 s on 4 vCPUs (AMD EPYC)."]}}